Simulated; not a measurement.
{"formula": "Ho2Zn17", "space_group": "R-3m", "property": "Bader charges", "method": {"name": "r²SCAN, with Bader's analysis of the density", "program": "our DFT code", "known_error": "In our tests on ten compounds of lanthanides with 4f in the core, our DFT code's charge on the lanthanide was 0.03 to 0.08 e higher than VASP's, and no other element's differed by more."}, "notes": ["Sites are numbered by element in the order of the structure's list, and are given only where an element's atoms differ by 0.05 e or more.", "A Bader charge is not an oxidation state: in a salt it's usually smaller, and in an alloy it also counts how the atoms share the space.", "Our own script averages the atoms' charges, and gives any maximum of the density on a bond between two like atoms of a non-metal or metalloid to those atoms.", "Electrons between the atoms, as in an electride, count as an atom's unless the density has a maximum there.", "The remaining notes are on the crystal's structure and ground state.", "Ho is calculated as trivalent, with its 4f electrons held in the core, so their moment and levels are left out. Its PAW file is pslibrary's, regenerated with an added f projector that was set by agreement with VASP."], "values": {"mean_charges_e": {"Ho": 1.53, "Zn": -0.18}, "charges_of_unlike_sites_e": {"Zn1": -0.13, "Zn2": -0.14, "Zn3": -0.19, "Zn4": -0.21}, "mean_basin_volumes_Å3": {"Ho": 17.2, "Zn": 15.1}}, "structure": {"cell": {"a": 8.827, "c": 12.944}, "sites": [["Ho", "6c", 0, 0, 0.335], ["Zn", "6c", 0, 0, 0.0994], ["Zn", "9d", 0.5, 0, 0.5], ["Zn", "18f", 0.2967, 0, 0], ["Zn", "18h", 0.1622, 0.8378, 0.4862]], "relaxed_in": "r²SCAN", "starting_structure": "a measured one from the Crystallography Open Database"}, "ground_state": {"method": "r²SCAN", "program": "our DFT code", "energy_above_hull_meV_per_atom": 0, "magnetic_order_without_4f_moments": "none"}, "run_times": {"this_property": ["Our DFT code, r²SCAN single point with Bader charges (19 atoms, 400 k-points): 28 s on 16 vCPUs (AMD EPYC)."]}}